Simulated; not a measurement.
{"formula": "Sc5Sb3N", "space_group": "P6_3/mcm", "property": "electric field gradients and quadrupole couplings", "method": {"name": "r²SCAN", "program": "dft", "known_error": "In our tests on 74 crystals, none a known magnet or with a U, 83 quadrupole couplings lay typically 10% from the measured ones, but small ones can be far off, and in four salts with nearly degenerate d orbitals Fe's Mössbauer splittings were mostly 1.6 to 3 times too large."}, "notes": ["The gradients are for atoms at rest. Vzz is the tensor's principal value of largest size. A coupling is the size of eQVzz/h, for the isotope's tabulated quadrupole moment Q (Stone, IAEA, INDC(NDS)-0833, 2021). A site's number counts its element's sites in the structure's order.", "Spin–orbit coupling is left out, which can move the gradients at and beside Sb. In our tests it moved some heavy elements' by next to nothing, and Bi's in Bi₂Se₃ by over half.", "The gradients are those of the magnetic state, whose order, uneven filling of the orbitals or slight distortion can give a site a gradient or an asymmetry that the structure's symmetry forbids. Where it makes a site's atoms differ, the largest is given. An NQR line leaves out the hyperfine field of that order, which would split it."], "caution": "Some of these results are doubtful; see the notes after them.", "values": {"sites": {"Sc1": {"Vzz_1e21_V_per_m2": -1.09, "asymmetry": 0.0, "isotope": "45Sc", "quadrupole_coupling_size_MHz": 5.78, "highest_NQR_line_MHz": 1.24}, "Sc2": {"Vzz_1e21_V_per_m2": -0.98, "asymmetry": 0.45, "isotope": "45Sc", "quadrupole_coupling_size_MHz": 5.19, "highest_NQR_line_MHz": 1.09}, "Sb": {"Vzz_1e21_V_per_m2": 10.9, "asymmetry": 0.85, "Vzz_axis": "along c", "isotope": "121Sb", "quadrupole_coupling_size_MHz": 143, "highest_NQR_line_MHz": 38.8}, "N": {"Vzz_1e21_V_per_m2": -0.82, "asymmetry": 0.0, "isotope": "14N", "quadrupole_coupling_size_MHz": 0.405, "highest_NQR_line_MHz": 0.304}}}, "structure": {"cell": {"a": 8.375, "c": 5.917}, "sites": [["Sc", "4d", "1/3", "2/3", 0], ["Sc", "6g", 0.2098, 0, 0.25], ["Sb", "6g", 0.5995, 0, 0.25], ["N", "2b", 0, 0, 0]], "relaxed_in": "r²SCAN", "starting_structure": "a calculated one from the Alexandria database"}, "ground_state": {"method": "r²SCAN", "program": "dft", "energy_above_hull_meV_per_atom": 65, "magnetic_order": "ferromagnetic", "kind_of_order_is_decided_in_this_method": false}, "notes_on_the_results": {"notes": ["By Löwdin's projections, Sb's p orbital along the axis of Vzz holds 1.28 electrons, and the two across it 1.36 each on average. These counts move charge from anions to cations, so they compare only between sites with like neighbours, and to about 0.03 electron. In our tests an imbalance of under 0.2 electron followed the gradient poorly.", "At Sc1, Sc2 and N, a coarser mesh of k-points may change the gradient by up to a quarter, or by 0.04 × 10²¹ V/m² where it is small.", "Where the asymmetry is near 1, Vzz's sign and axis say little.", "The remaining notes are on the crystal's structure and ground state.", "The magnetic order is undecided, since the lowest states are too close to rank with confidence. DFT often gives a metal weak moments that the real one lacks, so this one's may not be real."]}, "run_times": {"this_property": ["r²SCAN single point with electric field gradients, 2 runs (18 atoms, spin-polarised): 42 s (324 k-points) and 46 s (704 k-points) on 16 vCPUs (AMD EPYC).", "r²SCAN single point (18 atoms, 324 k-points, spin-polarised): 43 s on 16 vCPUs (AMD EPYC).", "Together these used 35 vCPU-minutes."]}}